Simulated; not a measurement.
{"material": "amorphous Zn₆₉In₂₀Ga₆Si₅ oxide", "nominal_atomic_percent": {"Ga": 2.75, "In": 9.17, "O": 54.13, "Si": 2.29, "Zn": 31.65}, "how_its_cells_were_made": "The learned potential PET-MAD-S 1.6 cooled 6 melts of about 100 atoms (starting temperature 2800 to 3300 K) at 61 to 190 K/ps, with its pressure corrected to DFT's, to 45% of their starting temperature, and then to 300 K in a few ps. VASP, in r²SCAN+rVV10 without spin, then relaxed each glass's atoms and volume at 0 K. Springs kept the hot anions from pairing. So fast a quench leaves more disorder than a real glass has, and the composition may really crystallise or unmix.", "cell": "Number 3 of 6. One cell's values scatter about the glass's.", "atoms_in_the_cell": {"Ga": 3, "In": 9, "O": 53, "Si": 2, "Zn": 31}, "structure": {"method": "A learned potential's quench, last relaxed in r²SCAN+rVV10 by our DFT code.", "cubic_cell_side_angstrom": 10.67, "positions_angstrom": {"Ga": [[8.29, 1.98, 0.8], [4.11, 1.05, 9.86], [2.7, 7.89, 2.22]], "In": [[8.47, 5.62, 4.36], [6.04, 2.99, 4.53], [6.16, 1.65, 7.83], [5.64, 8.96, 7.92], [1.2, 1.33, 0.3], [7.84, 6.74, 9.85], [2.98, 6.82, 8.26], [2.15, 4.35, 0.76], [1.94, 0.02, 3.73]], "O": [[3.47, 0.13, 5.18], [0.48, 5.49, 1.65], [7.05, 3.74, 7.67], [6.63, 6.06, 5.26], [1.87, 5.57, 6.73], [8.08, 5.88, 2.29], [0.7, 9.66, 5.15], [4.97, 2.58, 9.25], [4.31, 8.12, 9.45], [9.21, 1.41, 6.92], [3.74, 8.32, 6.73], [4.22, 3.11, 5.55], [8.62, 2.25, 9.67], [1.05, 1.79, 4.58], [0.74, 3.23, 10.38], [6.55, 1.39, 5.86], [4.22, 6.7, 2.06], [1.78, 7.96, 0.69], [6.08, 5.41, 10.39], [10.37, 10.67, 10.09], [5.72, 1.23, 3.23], [5.23, 0.3, 0.51], [1.78, 7.44, 3.74], [0.6, 0.45, 2.12], [9.63, 8.44, 2.25], [10.21, 4.16, 7.31], [1.82, 1.07, 7.26], [6.72, 2.96, 0.9], [8.67, 7.71, 4.85], [10.28, 6.81, 7.03], [9.51, 9.44, 7.39], [9.55, 7.78, 10.21], [3.25, 2.44, 0.79], [2.71, 4.64, 2.81], [2.54, 0.19, 9.98], [4.51, 5.46, 7.66], [6.47, 9.04, 3.13], [4.56, 0.16, 8.13], [8.97, 0.23, 4.19], [8.81, 4.9, 10.18], [10.55, 5.2, 4.92], [5.33, 4.37, 2.94], [9.41, 2.78, 2.0], [3.3, 9.56, 2.6], [8.06, 0.2, 1.23], [6.71, 8.1, 0.4], [4.0, 6.04, 4.62], [1.59, 8.47, 8.34], [7.06, 7.25, 7.97], [6.51, 9.41, 6.02], [7.14, 10.55, 8.73], [8.03, 3.59, 4.69], [3.13, 5.55, 10.05]], "Si": [[4.1, 5.42, 3.14], [0.25, 5.41, 6.53]], "Zn": [[10.51, 8.96, 9.11], [5.03, 2.16, 1.55], [8.63, 3.19, 6.5], [10.02, 3.67, 9.17], [1.11, 5.6, 3.51], [6.61, 7.92, 4.76], [5.06, 10.01, 2.18], [2.92, 10.17, 7.16], [0.24, 0.87, 6.22], [2.77, 1.95, 5.84], [10.16, 1.73, 3.42], [6.35, 5.52, 7.07], [6.84, 10.01, 10.57], [2.64, 9.02, 10.04], [9.06, 0.53, 8.69], [9.49, 4.6, 1.34], [0.52, 8.53, 6.65], [7.2, 3.75, 9.64], [7.75, 7.9, 2.07], [8.55, 7.81, 6.83], [3.59, 4.78, 6.09], [5.32, 0.06, 5.1], [6.65, 4.8, 1.55], [4.94, 6.97, 0.19], [7.42, 0.18, 3.11], [10.66, 7.24, 0.99], [9.87, 9.99, 1.17], [9.86, 9.04, 4.07], [4.52, 4.42, 9.33], [8.16, 0.0, 6.01], [3.05, 7.69, 5.14]]}}, "density": {"method": "The volume that VASP's r²SCAN+rVV10 gave after the learned potential's quench.", "known_error": "It was 4% from the measured density (root mean square) in 45 oxide glasses and dense films.", "g_per_cm3": 5.71}, "thermal_conductivity": {"method": "Calculated by the harmonic theory of Allen and Feldman, in r²SCAN+rVV10 without spin, by our plane-wave PAW DFT code. That relaxed the cell's atoms again at its volume, to 0.003 eV/Å, and found its force constants by perturbation theory, at 500 eV and Γ. They were interpolated to 4×4×4 wavevectors, with the long-ranged forces of the Born charges. A mode's diffusivity sums its couplings to the others by the heat flux, and we gave that sum's delta function a Gaussian's standard deviation of 0.97 meV, which is four spacings of the lower half of the modes. The modes have Bose–Einstein statistics, and the structure is frozen at every temperature. Anharmonicity, the long free paths of sound waves, any electrons' heat and a film's interfaces are left out.", "known_error": "It usually reads low, and it failed its check on films. For about 55 bulk oxide glasses at room temperature, it gave a median 0.8 of the measured value, and 0.65 to 1.1 for eight in ten. About a quarter of those were measured as diffusivities, which we multiplied by our own heat capacities. For 19 oxide and nitride films the median was 0.8 too, but that range was 0.5 to 1.6, and it predicted the changes between one laboratory's films no better than assuming none. In–Zn and In–Ga–Zn oxides read 0.45 to 0.75, and no oxide of Hf or Zr could be checked. Other temperatures are nearly unchecked, and the cold values can be much lower still, as Si₃N₄'s was at 100 K.", "at_300_k_w_per_m_k": 0.75, "along_x_y_and_z_at_300_k_w_per_m_k": [0.746, 0.75, 0.755], "by_temperature_w_per_m_k": {"100 K": 0.463, "150 K": 0.585, "200 K": 0.663, "250 K": 0.715, "300 K": 0.75, "400 K": 0.792, "500 K": 0.814, "600 K": 0.827}}, "dielectric_response": {"method": "Perturbation theory in r²SCAN+rVV10 by our DFT code, on a shifted 2×2×2 mesh, with the ions' part from the harmonic modes at Γ. One soft mode can dominate that part in a cell.", "known_error": "These weren't themselves checked against measurements. In 356 oxide cells both constants were a median 2% above those of a method in VASP, whose static constant erred by about 25% against measured oxides. That one was 1.6 to 1.8 times too high for five of nine films with much La or Zr, and only 0.4 to 0.6 of the four highest measured constants, those of Nb₂O₅, SrTa₂O₆, LaLuO₃ and a bismuth borate.", "electronic_dielectric_constant": 4.16, "static_dielectric_constant": 14.0, "mean_born_charges_e": {"Ga": 2.78, "In": 3.18, "O": -2.05, "Si": 3.28, "Zn": 2.09}}, "notes_on_the_results": {"remarks": ["1 of the 6 melts showed Bragg peaks at first, and ended amorphous only when cooled again, faster."]}, "run_times": ["r²SCAN+rVV10 relaxation, perturbation theory with a field and Allen–Feldman sums in our DFT code (98 atoms): 695 s on 16 vCPUs (AMD EPYC)."]}